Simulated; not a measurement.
{"formula": "ScRhCuZn", "space_group": "F-43m", "property": "plasma frequency and Fermi velocity", "method": {"name": "r²SCAN", "program": "The DFT code and BoltzTraP2 26.3.1", "known_error": "In our tests on 28 metals, its plasma frequencies missed the measured ones by 13% in the median and were mostly too high, most of all in the magnets Fe and FeSn, at 1.7 and 2.6 times the measured."}, "notes": ["BoltzTraP2 interpolated the bands from 120 irreducible k-points. The sums over the Fermi surface are at 300 K, without spin–orbit coupling. The plasma frequency is Drude's, unscreened. All electrons are taken to have one mean free path λ, which isn't calculated. Correlations that make electrons heavier are left out."], "structure": {"cell": {"a": 6.177}, "sites": [["Sc", "4a", 0, 0, 0], ["Rh", "4c", 0.25, 0.25, 0.25], ["Cu", "4d", 0.75, 0.75, 0.75], ["Zn", "4b", 0.5, 0.5, 0.5]], "relaxed_in": "r²SCAN", "starting_structure": "a calculated one from the Open Quantum Materials Database"}, "values": {"plasma_frequency_eV": 5.79, "rms_fermi_velocity_1e5_m_per_s": 5.71, "resistivity_times_mean_free_path_1e-16_ohm_m2": 9.08}, "ground_state": {"method": "r²SCAN", "program": "dft", "energy_above_hull_meV_per_atom": 107, "magnetic_order": "none"}, "notes_on_the_results": {"notes": ["On their own k-mesh, these sums have 0.58 states per eV and atom at the Fermi level."]}, "run_times": {"this_property": ["r²SCAN single point with band energies, 3 runs (4 atoms, 9×9×9 k-mesh): from 13 s (bands at 56 k-points) to 19 s (bands at 320 k-points) on 4 vCPUs (Intel Xeon), summing to 48 s.", "BoltzTraP2, band interpolation and Boltzmann transport, 2 runs (4 atoms, 3 bands): 7 s (56 irreducible k-points) and 11 s (120 irreducible k-points) on 4 vCPUs (AMD EPYC).", "Together these used 4.4 vCPU-minutes."]}}